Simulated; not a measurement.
{"formula": "Cs3Ru2OCl10", "space_group": "I4/mmm", "property": "magnetic ground state among collinear orders", "method": {"name": "r²SCAN+rVV10", "program": "dft", "known_error": "On oxides and halides that come out as metals without a U in our tests, it told rightly whether a magnet has a net moment or is an antiferromagnet in 25 of 44, and gave moments to 32 of 38 that have no magnetic order. Its competing phases and elements may have used any of our builds. Put on one zero, their energies agreed within 0.13 meV per atom in nine of ten, but about one magnetic run in fifty ended in another state."}, "notes": ["The moments are spins alone, and a site's is that within a sphere whose radius is about 0.4 of its atom's shortest bond. That holds only a third to three quarters of a 4d or 5d ion's spin.", "A label such as Cl1 counts that element's sites, in the structure's order.", "Without a U, r²SCAN+rVV10 can turn an insulating oxide or halide with moments into a metal.", "r²SCAN+rVV10 can give a metal moments that are too large, or that the real one lacks, and can choose the wrong order."], "caution": "Some of these results are doubtful; see the notes after them.", "structure": {"cell": {"a": 7.335, "c": 17.205}, "sites": [["Cs", "2a", 0, 0, 0], ["Cs", "4d", 0, 0.5, 0.25], ["Ru", "4e", 0, 0, 0.3948], ["O", "2b", 0, 0, 0.5], ["Cl", "4e", 0, 0, 0.2581], ["Cl", "16m", 0.2256, 0.2256, 0.3893]], "relaxed_in": "r²SCAN+rVV10", "starting_structure": "a calculated one, made by putting other elements into a structure from the Materials Project or the Crystallography Open Database and relaxing it with the learned potential PET-OMat"}, "values": {"magnetic_order": "antiferromagnetic", "kind_of_order_is_decided_in_this_method": true, "net_moment_μB_per_formula_unit": 0.0, "site_moments_μB": {"Ru": [0.97, -0.97], "Cl1": [0.04, -0.04], "Cl2": [0.04, -0.04]}, "list_of_orders": [{"order": "spins opposed in all of the Ru–Ru pairs at 3.54 Å, none at 7.23 Å and none at 7.33 Å", "energy_meV_per_magnetic_atom": -142}, {"order": "the ground state's order (spins opposed in all of the Ru–Ru pairs at 3.54 Å, all at 7.23 Å and none at 7.33 Å)", "energy_meV_per_magnetic_atom": -142}, {"order": "spins opposed in all of the Ru–Ru pairs at 3.54 Å, half at 7.23 Å and half at 7.33 Å", "energy_meV_per_magnetic_atom": -137}, {"order": "spins opposed in all of the Ru–Ru pairs at 3.54 Å, half at 7.23 Å and all at 7.33 Å", "energy_meV_per_magnetic_atom": -125}, {"order": "parallel spins (0.2 μB on Ru)", "energy_meV_per_magnetic_atom": 0}]}, "ground_state": {"method": "r²SCAN+rVV10", "program": "dft", "energy_above_hull_meV_per_atom": 17}, "notes_on_the_results": {"notes": ["By their coarse meshes of k-points, the list's energies can be several meV off.", "Spins are opposed in all of the Ru–Ru pairs at 3.62 Å. The spins form alternating (001) layers, 3.6 to 5.0 Å apart. The pairs that O bridges at over 140° are Ru–O–Ru at 3.62 Å (180°), all opposed.", "This is the lowest state found from 14 collinear starts. The list's distances and energies, per Ru, are from rougher runs with fewer k-points, on the structure relaxed from parallel spins. With the two compared states relaxed and with the full k-points, this state lies 167 meV per Ru below parallel spins. The order that is lowest in the list has no final run to set against this one, so the pattern of the opposed spins is in doubt. The list leaves out further states, from +1.8 up.", "The Ru ions lie on a symmetry axis and, by a rough count from the net moment, may have their d level partly filled. Uniform strains that split it led to no clearly lower state, but no run started from a Jahn–Teller distortion that alternates from ion to ion. So r²SCAN+rVV10 could have missed a gap that needs such a distortion, or an order of the orbitals or charges.", "The ground state's Fermi level lies about 0.2 eV above a gap of about 0.7 eV, with 1 electron between them for every 16 atoms, and about 0.1 eV below a gap of about 0.6 eV, with 1 hole between them for every 16 atoms.", "The ground state leaves out spin–orbit coupling, which is strong on Ru, and can change or remove the moments, and with them the order and any gap."]}}